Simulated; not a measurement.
{"formula": "SrAl2SiO3N2", "space_group": "P2_12_12_1", "property": "Raman spectrum", "method": {"name": "harmonic modes at Γ, from force constants, Born charges and Raman tensors by perturbation theory in r²SCAN, with Placzek's formula for a powder's areas at 532 nm and 300 K, off resonance", "program": "The DFT code, with our own scripts for the modes, their symmetries and their areas", "known_error": "In our tests on 40 insulators, half of 110 measured Raman lines were met within 1.4%, and nine in ten within 7%; the line of largest area was the one that is measured strongest in 8 of 10 crystals (whose spectra we took from memory), and no efficiency was set against a measured one."}, "notes": ["Strongest means of largest area. Widths aren't calculated, and a narrow line may stand taller.", "Only a few kinds of bond are examined in naming a mode's motion, so it may also stretch others.", "Stability away from Γ wasn't calculated.", "The remaining notes are on the crystal's structure and ground state.", "The gap in r²SCAN is typically 20 to 30% too narrow, by our tests."], "values": {"lines_allowed_by_symmetry": 105, "strongest_line_cm-1": 261, "strongest_line_percent_of_area": 20, "strongest_line_efficiency_1e-9_per_cm_per_sr": 18, "total_efficiency_1e-9_per_cm_per_sr": 89, "lines": [{"frequency_cm-1": 78, "symmetry": "A", "area_percent_of_strongest": 31, "kinetic_energy_and_motion": "Sr 66%"}, {"frequency_cm-1": 79, "symmetry": "B3", "area_percent_of_strongest": 1, "kinetic_energy_and_motion": "O 39%, Sr 30%, N 18%"}, {"frequency_cm-1": 86, "symmetry": "B1", "area_percent_of_strongest": 13, "kinetic_energy_and_motion": "Sr 59%, O 21%"}, {"frequency_cm-1": 88, "symmetry": "A", "area_percent_of_strongest": 6, "kinetic_energy_and_motion": "Sr 88%"}, {"frequency_cm-1": 97, "symmetry": "B2", "area_percent_of_strongest": 2, "kinetic_energy_and_motion": "Sr 88%"}, {"frequency_cm-1": 99, "symmetry": "B1", "area_percent_of_strongest": 3, "kinetic_energy_and_motion": "Sr 43%, N 24%, O 18%"}, {"frequency_cm-1": 103, "symmetry": "A", "area_percent_of_strongest": 9, "kinetic_energy_and_motion": "Sr 89%"}, {"frequency_cm-1": 107, "symmetry": "B1", "area_percent_of_strongest": 2, "kinetic_energy_and_motion": "Sr 66%, O 16%"}, {"frequency_cm-1": 113, "symmetry": "B2", "area_percent_of_strongest": 3, "kinetic_energy_and_motion": "Sr 81%"}, {"frequency_cm-1": 119, "symmetry": "B2", "area_percent_of_strongest": 8, "kinetic_energy_and_motion": "Sr 46%, O 37%"}, {"frequency_cm-1": 121, "symmetry": "B3", "area_percent_of_strongest": 3, "kinetic_energy_and_motion": "Sr 90%"}, {"frequency_cm-1": 129, "symmetry": "A", "area_percent_of_strongest": 1, "kinetic_energy_and_motion": "Sr 33%, O 23%, Al 18%"}, {"frequency_cm-1": 140, "symmetry": "B1", "area_percent_of_strongest": "<1", "kinetic_energy_and_motion": "Sr 61%"}, {"frequency_cm-1": 144, "symmetry": "B3", "area_percent_of_strongest": "<1", "kinetic_energy_and_motion": "Sr 94%"}, {"frequency_cm-1": 148, "symmetry": "B3", "area_percent_of_strongest": 1, "kinetic_energy_and_motion": "Sr 40%, O 31%"}, {"frequency_cm-1": 159, "symmetry": "B2", "area_percent_of_strongest": 14, "kinetic_energy_and_motion": "O 41%, N 28%, Al 19%"}, {"frequency_cm-1": 170, "symmetry": "B1", "area_percent_of_strongest": 1, "kinetic_energy_and_motion": "O 48%, Sr 26%, Al 18%"}, {"frequency_cm-1": 175, "symmetry": "B2", "area_percent_of_strongest": "<1", "kinetic_energy_and_motion": "O 43%, Sr 34%, Al 18%"}, {"frequency_cm-1": 190, "symmetry": "A", "area_percent_of_strongest": 8, "kinetic_energy_and_motion": "O 72%"}, {"frequency_cm-1": 200, "symmetry": "A", "area_percent_of_strongest": 28, "kinetic_energy_and_motion": "O 47%, N 23%"}, {"frequency_cm-1": 202, "symmetry": "B3", "area_percent_of_strongest": 2, "kinetic_energy_and_motion": "O 66%"}, {"frequency_cm-1": 208, "symmetry": "A", "area_percent_of_strongest": 4, "kinetic_energy_and_motion": "O 64%"}, {"frequency_cm-1": 220, "symmetry": "B1", "area_percent_of_strongest": 2, "kinetic_energy_and_motion": "Al 43%, O 40%"}, {"frequency_cm-1": 220, "symmetry": "B3", "area_percent_of_strongest": 9, "kinetic_energy_and_motion": "O 55%, N 21%, Al 19%"}, {"frequency_cm-1": 220, "symmetry": "B2", "area_percent_of_strongest": 5, "kinetic_energy_and_motion": "O 50%, Al 34%"}, {"frequency_cm-1": 239, "symmetry": "A", "area_percent_of_strongest": 11, "kinetic_energy_and_motion": "O 38%, Al 37%"}, {"frequency_cm-1": 245, "symmetry": "B2", "area_percent_of_strongest": 6, "kinetic_energy_and_motion": "Si 33%, N 27%, O 24%"}, {"frequency_cm-1": 261, "symmetry": "A", "area_percent_of_strongest": 100, "kinetic_energy_and_motion": "O 51%, Al 28%, N 19%"}, {"frequency_cm-1": 261, "symmetry": "B1", "area_percent_of_strongest": 5, "kinetic_energy_and_motion": "O 85%"}, {"frequency_cm-1": 263, "symmetry": "B3", "area_percent_of_strongest": 1, "kinetic_energy_and_motion": "O 44%, N 39%"}, {"frequency_cm-1": 273, "symmetry": "B3", "area_percent_of_strongest": "<1", "kinetic_energy_and_motion": "O 49%, Al 43%"}, {"frequency_cm-1": 285, "symmetry": "A", "area_percent_of_strongest": 2, "kinetic_energy_and_motion": "O 40%, Al 28%, Si 17%"}, {"frequency_cm-1": 288, "symmetry": "B1", "area_percent_of_strongest": 1, "kinetic_energy_and_motion": "O 64%"}, {"frequency_cm-1": 297, "symmetry": "B2", "area_percent_of_strongest": "<1", "kinetic_energy_and_motion": "O 58%, Al 22%"}, {"frequency_cm-1": 303, "symmetry": "B3", "area_percent_of_strongest": 5, "kinetic_energy_and_motion": "O 47%, Al 24%, Si 19%"}, {"frequency_cm-1": 317, "symmetry": "B2", "area_percent_of_strongest": "<1", "kinetic_energy_and_motion": "O 63%, Al 24%"}, {"frequency_cm-1": 318, "symmetry": "B1", "area_percent_of_strongest": 1, "kinetic_energy_and_motion": "N 47%, O 38%"}, {"frequency_cm-1": 321, "symmetry": "B3", "area_percent_of_strongest": "<1", "kinetic_energy_and_motion": "O 52%, Al 37%"}, {"frequency_cm-1": 335, "symmetry": "A", "area_percent_of_strongest": 6, "kinetic_energy_and_motion": "O 49%, Al 29%, N 15%"}, {"frequency_cm-1": 343, "symmetry": "B1", "area_percent_of_strongest": "<1", "kinetic_energy_and_motion": "O 38%, Al 26%, Si 19%"}, {"frequency_cm-1": 348, "symmetry": "A", "area_percent_of_strongest": 3, "kinetic_energy_and_motion": "Al 41%, O 32%, N 20%"}, {"frequency_cm-1": 353, "symmetry": "B1", "area_percent_of_strongest": 5, "kinetic_energy_and_motion": "O 63%"}, {"frequency_cm-1": 353, "symmetry": "B2", "area_percent_of_strongest": 1, "kinetic_energy_and_motion": "O 68%"}, {"frequency_cm-1": 356, "symmetry": "B3", "area_percent_of_strongest": 3, "kinetic_energy_and_motion": "Al 42%, O 30%"}, {"frequency_cm-1": 358, "symmetry": "B2", "area_percent_of_strongest": 4, "kinetic_energy_and_motion": "O 46%, Al 27%, N 20%"}, {"frequency_cm-1": 366, "symmetry": "B2", "area_percent_of_strongest": "<1", "kinetic_energy_and_motion": "O 54%, N 25%"}, {"frequency_cm-1": 385, "symmetry": "A", "area_percent_of_strongest": 35, "kinetic_energy_and_motion": "N 51%, O 31%"}, {"frequency_cm-1": 399, "symmetry": "B1", "area_percent_of_strongest": "<1", "kinetic_energy_and_motion": "O 43%, Al 39%"}, {"frequency_cm-1": 405, "symmetry": "B3", "area_percent_of_strongest": 2, "kinetic_energy_and_motion": "O 47%, Al 24%, N 19%"}, {"frequency_cm-1": 426, "symmetry": "A", "area_percent_of_strongest": 46, "kinetic_energy_and_motion": "O 65%, Si 22%"}, {"frequency_cm-1": 437, "symmetry": "B2", "area_percent_of_strongest": "<1", "kinetic_energy_and_motion": "Al 56%, N 18%"}, {"frequency_cm-1": 437, "symmetry": "B3", "area_percent_of_strongest": "<1", "kinetic_energy_and_motion": "Si 31%, O 31%, Al 19%"}, {"frequency_cm-1": 438, "symmetry": "B1", "area_percent_of_strongest": 3, "kinetic_energy_and_motion": "Al 50%, O 21%"}, {"frequency_cm-1": 452, "symmetry": "B3", "area_percent_of_strongest": "<1", "kinetic_energy_and_motion": "Al 39%, N 36%, O 17%"}, {"frequency_cm-1": 453, "symmetry": "A", "area_percent_of_strongest": 11, "kinetic_energy_and_motion": "Al 48%, Si 19%, O 19%"}, {"frequency_cm-1": 468, "symmetry": "B1", "area_percent_of_strongest": "<1", "kinetic_energy_and_motion": "N 39%, Al 33%"}, {"frequency_cm-1": 468, "symmetry": "B2", "area_percent_of_strongest": "<1", "kinetic_energy_and_motion": "N 33%, Al 31%, O 31%"}, {"frequency_cm-1": 471, "symmetry": "B3", "area_percent_of_strongest": "<1", "kinetic_energy_and_motion": "Si 27%, N 26%, O 25%"}, {"frequency_cm-1": 482, "symmetry": "A", "area_percent_of_strongest": 12, "kinetic_energy_and_motion": "O 29%, N 29%, Si 27%"}, {"frequency_cm-1": 491, "symmetry": "B2", "area_percent_of_strongest": "<1", "kinetic_energy_and_motion": "Al 38%, O 27%, Si 20%"}, {"frequency_cm-1": 509, "symmetry": "B3", "area_percent_of_strongest": 1, "kinetic_energy_and_motion": "Al 35%, O 34%, Si 18%"}, {"frequency_cm-1": 516, "symmetry": "B1", "area_percent_of_strongest": "<1", "kinetic_energy_and_motion": "Al 40%, O 31%, Si 17%"}, {"frequency_cm-1": 521, "symmetry": "A", "area_percent_of_strongest": 4, "kinetic_energy_and_motion": "Al 47%, Si 27%, O 15%"}, {"frequency_cm-1": 542, "symmetry": "B2", "area_percent_of_strongest": "<1", "kinetic_energy_and_motion": "Al 67%, O 16%"}, {"frequency_cm-1": 545, "symmetry": "B1", "area_percent_of_strongest": "<1", "kinetic_energy_and_motion": "Al 57%, O 26%"}, {"frequency_cm-1": 596, "symmetry": "A", "area_percent_of_strongest": 3, "kinetic_energy_and_motion": "Al 55%, Si 19%"}, {"frequency_cm-1": 611, "symmetry": "B1", "area_percent_of_strongest": "<1", "kinetic_energy_and_motion": "Al 34%, O 34%, N 17%"}, {"frequency_cm-1": 618, "symmetry": "B2", "area_percent_of_strongest": 3, "kinetic_energy_and_motion": "Al 48%, O 21%, Si 18%"}, {"frequency_cm-1": 623, "symmetry": "B3", "area_percent_of_strongest": "<1", "kinetic_energy_and_motion": "Al 46%, Si 29%, O 19%"}, {"frequency_cm-1": 631, "symmetry": "A", "area_percent_of_strongest": 4, "kinetic_energy_and_motion": "Al 36%, Si 34%, O 23%"}, {"frequency_cm-1": 640, "symmetry": "B3", "area_percent_of_strongest": "<1", "kinetic_energy_and_motion": "Al 47%, Si 29%, O 23%"}, {"frequency_cm-1": 650, "symmetry": "B1", "area_percent_of_strongest": "<1", "kinetic_energy_and_motion": "Al 38%, Si 28%, N 22%"}, {"frequency_cm-1": 652, "symmetry": "A", "area_percent_of_strongest": 7, "kinetic_energy_and_motion": "Al 61%, O 34%"}, {"frequency_cm-1": 660, "symmetry": "B2", "area_percent_of_strongest": 3, "kinetic_energy_and_motion": "Si 45%, Al 29%, O 19%"}, {"frequency_cm-1": 671, "symmetry": "B1", "area_percent_of_strongest": 4, "kinetic_energy_and_motion": "Al 39%, Si 34%, O 23%"}, {"frequency_cm-1": 672, "symmetry": "B3", "area_percent_of_strongest": "<1", "kinetic_energy_and_motion": "Al 57%, O 30%"}, {"frequency_cm-1": 678, "symmetry": "B2", "area_percent_of_strongest": "<1", "kinetic_energy_and_motion": "Al 29%, O 29%, N 25%"}, {"frequency_cm-1": 751, "symmetry": "B3", "area_percent_of_strongest": "<1", "kinetic_energy_and_motion": "N 73%"}, {"frequency_cm-1": 753, "symmetry": "A", "area_percent_of_strongest": 3, "kinetic_energy_and_motion": "N 66%, Al 19%"}, {"frequency_cm-1": 767, "symmetry": "B1", "area_percent_of_strongest": "<1", "kinetic_energy_and_motion": "N 51%, Al 24%, O 21%"}, {"frequency_cm-1": 768, "symmetry": "B2", "area_percent_of_strongest": 2, "kinetic_energy_and_motion": "N 45%, O 27%, Al 23%"}, {"frequency_cm-1": 773, "symmetry": "A", "area_percent_of_strongest": 8, "kinetic_energy_and_motion": "O 56%, Al 21%, N 19%"}, {"frequency_cm-1": 773, "symmetry": "B3", "area_percent_of_strongest": 2, "kinetic_energy_and_motion": "O 58%, Al 24%, N 17%"}, {"frequency_cm-1": 788, "symmetry": "B2", "area_percent_of_strongest": 1, "kinetic_energy_and_motion": "O 39%, N 33%, Al 23%"}, {"frequency_cm-1": 788, "symmetry": "B1", "area_percent_of_strongest": 2, "kinetic_energy_and_motion": "O 45%, N 28%, Al 22%"}, {"frequency_cm-1": 804, "symmetry": "A", "area_percent_of_strongest": 5, "kinetic_energy_and_motion": "N 62%, O 19%, Al 17%"}, {"frequency_cm-1": 813, "symmetry": "B3", "area_percent_of_strongest": "<1", "kinetic_energy_and_motion": "N 61%, O 19%"}, {"frequency_cm-1": 837, "symmetry": "B1", "area_percent_of_strongest": 2, "kinetic_energy_and_motion": "N 48%, O 27%, Si 15%"}, {"frequency_cm-1": 843, "symmetry": "B2", "area_percent_of_strongest": 1, "kinetic_energy_and_motion": "N 45%, O 28%, Si 16%"}, {"frequency_cm-1": 874, "symmetry": "B1", "area_percent_of_strongest": 1, "kinetic_energy_and_motion": "O 58%, N 20%, Si 18%; stretches Si–O"}, {"frequency_cm-1": 888, "symmetry": "A", "area_percent_of_strongest": 3, "kinetic_energy_and_motion": "O 70%, Al 16%"}, {"frequency_cm-1": 890, "symmetry": "B2", "area_percent_of_strongest": 5, "kinetic_energy_and_motion": "O 54%, N 22%, Si 17%; stretches Si–O"}, {"frequency_cm-1": 901, "symmetry": "B3", "area_percent_of_strongest": "<1", "kinetic_energy_and_motion": "O 74%, Al 16%"}, {"frequency_cm-1": 917, "symmetry": "A", "area_percent_of_strongest": 1, "kinetic_energy_and_motion": "O 62%, N 16%, Si 16%"}, {"frequency_cm-1": 920, "symmetry": "B1", "area_percent_of_strongest": 1, "kinetic_energy_and_motion": "N 48%, O 32%"}, {"frequency_cm-1": 928, "symmetry": "B2", "area_percent_of_strongest": "<1", "kinetic_energy_and_motion": "N 51%, O 26%, Si 17%; stretches Si–N"}, {"frequency_cm-1": 939, "symmetry": "A", "area_percent_of_strongest": "<1", "kinetic_energy_and_motion": "N 80%, Si 17%; stretches Si–N"}, {"frequency_cm-1": 941, "symmetry": "B3", "area_percent_of_strongest": "<1", "kinetic_energy_and_motion": "N 80%, Si 17%; stretches Si–N"}, {"frequency_cm-1": 952, "symmetry": "B2", "area_percent_of_strongest": 1, "kinetic_energy_and_motion": "N 60%, O 33%; stretches Si–N"}, {"frequency_cm-1": 968, "symmetry": "B3", "area_percent_of_strongest": 1, "kinetic_energy_and_motion": "O 70%, Si 19%; stretches Si–O"}, {"frequency_cm-1": 973, "symmetry": "A", "area_percent_of_strongest": 1, "kinetic_energy_and_motion": "N 63%, O 19%; stretches Si–N"}, {"frequency_cm-1": 976, "symmetry": "B1", "area_percent_of_strongest": 1, "kinetic_energy_and_motion": "N 85%; stretches Si–N"}, {"frequency_cm-1": 985, "symmetry": "B3", "area_percent_of_strongest": "<1", "kinetic_energy_and_motion": "N 71%; stretches Si–N"}, {"frequency_cm-1": 996, "symmetry": "B1", "area_percent_of_strongest": 2, "kinetic_energy_and_motion": "O 42%, N 32%, Si 20%; stretches Si–N"}, {"frequency_cm-1": 1007, "symmetry": "B2", "area_percent_of_strongest": "<1", "kinetic_energy_and_motion": "N 55%, O 21%; stretches Si–N"}], "optical_modes_by_where_symmetry_allows_them": {"Raman": "27A", "Raman and infrared": "26B1 + 26B2 + 26B3"}, "mean_electronic_permittivity": 3.28}, "structure": {"cell": {"a": 4.934, "b": 8.066, "c": 11.311}, "sites": [["Sr", "4a", 0.0155, 0.0429, 0.164], ["Al", "4a", 0.0032, 0.1632, 0.8382], ["Al", "4a", 0.0143, 0.4715, 0.0427], ["Si", "4a", 0.0031, 0.2979, 0.5747], ["O", "4a", 0.0452, 0.3466, 0.9169], ["O", "4a", 0.1276, 0.2084, 0.6955], ["O", "4a", 0.1517, 0.3689, 0.1679], ["N", "4a", 0.169, 0.9804, 0.9044], ["N", "4a", 0.21, 0.6565, 0.9922]], "relaxed_in": "r²SCAN", "starting_structure": "a calculated one from the Materials Project"}, "ground_state": {"method": "r²SCAN", "program": "dft", "energy_above_hull_meV_per_atom": 3, "magnetic_order": "none"}, "notes_on_the_results": {"notes": ["In the vibration at 261 cm⁻¹, with the largest move of an atom taken as 0.1 Å, the first-order changes of length include +0.01 to +0.02 Å for Al–N (1.84 to 1.87 Å long), −0.11 to +0.07 Å for Sr–O (2.50 to 2.91 Å long, and changing most at 2.71) and −0.07 to +0.07 Å for Sr–N (2.82 to 3.14 Å long, and changing most at 3.07).", "Polar modes are given at their transverse frequencies, with only the Raman area that is scattered within about 15 cm⁻¹ of those. Their longitudinal and oblique waves scatter at other frequencies, up to 1035 cm⁻¹, and are left out of the lines, the total and the shares."]}, "run_times": {"this_property": ["r²SCAN DFPT Γ-point phonons, permittivity and Born charges with their ground state (36 atoms, 24 k-points, further k-points of its own for the field's response): 2.2 min on 16 vCPUs (AMD EPYC).", "r²SCAN DFPT Raman tensors and χ⁽²⁾ with their ground state (36 atoms, 16 k-points, 30-point k-mesh for the density and further k-points of its own for the field's response): 93 s on 16 vCPUs (AMD EPYC).", "Together these used 60 vCPU-minutes."]}}